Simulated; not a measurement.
{"formula": "Mn2GaO4", "space_group": "P4_122", "property": "magnetic ground state among collinear orders", "method": {"name": "r²SCAN+U (U = 1.7 eV on Mn)", "program": "dft", "known_error": "On oxides and halides with a U in our tests, it told rightly whether a magnet has a net moment or is an antiferromagnet in 158 of 184, missed measured ordered moments by 0.3 μB on average, and gave an order to 10 of 11 that really have none. Its competing phases and elements may have used any of our builds. Put on one zero, their energies agreed within 0.13 meV per atom in nine of ten, but about one magnetic run in fifty ended in another state."}, "notes": ["The moments are spins alone, and a site's is that within a sphere whose radius is about 0.4 of its atom's shortest bond.", "A label such as Mn1 counts that element's sites, in the structure's order.", "In our tests on oxides, the gap in r²SCAN with a U missed measured ones by 0.5 eV on average, and was about as often too wide as too narrow."], "caution": "Some of these results are doubtful; see the notes after them.", "structure": {"cell": {"a": 5.871, "c": 8.943}, "sites": [["Mn", "4a", 0, 0.252, 0], ["Mn", "4c", 0.2482, 0.2482, 0.375], ["Ga", "4b", 0.5, 0.2514, 0], ["O", "8d", 0.0348, 0.2484, 0.7539], ["O", "8d", 0.2499, 0.4774, 0.9815]], "relaxed_in": "r²SCAN+U (U = 1.7 eV on Mn)", "starting_structure": "a calculated one from the Alexandria database"}, "values": {"magnetic_order": "antiferromagnetic", "kind_of_order_is_decided_in_this_method": true, "net_moment_μB_per_formula_unit": 0.0, "site_moments_μB": {"Mn1": [3.38, -3.38], "Mn2": [4.01, -4.01]}, "list_of_orders": [{"order": "the ground state's order (spins opposed in none of the Mn1–Mn1 pairs at 3.08 Å, none of the Mn1–Mn2 pairs at 3.46 Å, all at 3.48 Å and all of the Mn1–Mn1 pairs at 5.32 Å)", "energy_meV_per_magnetic_atom": -18.1}, {"order": "spins opposed in half of the Mn1–Mn1 pairs at 3.08 Å, 1/4 of the Mn1–Mn2 pairs at 3.46 Å, 1/4 at 3.48 Å and half of the Mn1–Mn1 pairs at 5.32 Å", "energy_meV_per_magnetic_atom": -15.9}, {"order": "spins opposed in half of the Mn1–Mn1 pairs at 3.08 Å, 1/4 of the Mn1–Mn2 pairs at 3.46 Å, 1/4 at 3.48 Å and all of the Mn1–Mn1 pairs at 5.32 Å", "energy_meV_per_magnetic_atom": -15.9}, {"order": "spins opposed in all of the Mn1–Mn1 pairs at 3.08 Å, half of the Mn1–Mn2 pairs at 3.46 Å, half at 3.48 Å and none of the Mn1–Mn1 pairs at 5.32 Å", "energy_meV_per_magnetic_atom": -14.2}, {"order": "parallel spins", "energy_meV_per_magnetic_atom": 0}]}, "ground_state": {"method": "r²SCAN+U", "program": "dft", "energy_above_hull_meV_per_atom": 20}, "notes_on_the_results": {"notes": ["By their coarse meshes of k-points, the list's energies can be several meV off.", "Spins are parallel out to 3.06 Å, and opposed in half of the Mn1–Mn2 pairs at 3.46 Å and in all at 3.66 Å.", "This is the lowest state found from 31 collinear starts. The list's distances and energies, per Mn, are from rougher runs with fewer k-points, on the structure relaxed from parallel spins. With the two compared states relaxed and with the full k-points, this state lies 19.7 meV per Mn below parallel spins. In rougher runs, whose k-points may differ, another magnetic order lies only 2.5 meV per Mn above the one that is given, and has a gap in r²SCAN+U that is about 0.5 eV narrower. The list leaves out further states, from −13.9 up.", "The electrons with a U may settle in several states, and this is the lowest that a search found in this cell."]}}